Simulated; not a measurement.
{"formula": "K2Pb2SeS2", "space_group": "C2/m", "property": "Bader charges", "method": {"name": "r²SCAN+rVV10, with Bader's analysis of the density", "program": "our DFT code", "known_error": "In our tests on over 100 crystals, our DFT code's and VASP's mean charges of an element differed by 0.01 e in the median, and by about 0.3 e at most, in perchlorates, where our DFT code's match a calculation with all the electrons."}, "notes": ["A Bader charge is not an oxidation state: in a salt it's usually smaller, and in an alloy it also counts how the atoms share the space.", "Our own script averages the atoms' charges, and gives any maximum of the density on a bond between two like atoms of a non-metal or metalloid to those atoms.", "The values leave out spin–orbit coupling.", "The remaining notes are on the crystal's structure and ground state.", "Without spin–orbit coupling, the gap in r²SCAN+rVV10 of a compound of Pb, Bi or Po can be far wider than the real one, as it is in PbTe and Bi₂Te₃.", "With spin–orbit coupling a gap in r²SCAN+rVV10 is usually too narrow, so it needn't be nearer the real one than the gap without."], "structure": {"cell": {"a": 14.302, "b": 4.339, "c": 7.861, "beta": 112.76}, "sites": [["K", "4i", 0.4708, 0, 0.2728], ["Pb", "4i", 0.2112, 0, 0.2684], ["Se", "2a", 0, 0, 0], ["S", "4i", 0.1488, 0, 0.5441]], "relaxed_in": "r²SCAN+rVV10", "starting_structure": "a calculated one from the Alexandria database"}, "values": {"mean_charges_e": {"K": 0.81, "Pb": 0.87, "Se": -1.17, "S": -1.09}, "mean_basin_volumes_Å3": {"K": 21.8, "Pb": 34.5, "Se": 42.7, "S": 33.9}}, "ground_state": {"method": "r²SCAN+rVV10", "program": "our DFT code", "energy_above_hull_meV_per_atom": 120, "magnetic_order": "none"}, "run_times": {"this_property": ["Our DFT code, r²SCAN+rVV10 single point with Bader charges (7 atoms, 200 k-points): 13 s on 4 vCPUs (AMD EPYC)."]}}